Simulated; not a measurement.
{"material": "amorphous SiO₂/largely crystalline HfO₂ with an oxide layer of 50% Pb and 50% Sr", "family": "dipole layers between amorphous silica and largely crystalline hafnia", "design": {"dopant": "Sr", "codopant": "Pb", "share": 50}, "added_cations_1e14_per_cm2": {"Pb": 3.63, "Sr": 3.63}, "method": "Learned potentials made this structure. NEP89 quenched the two films, and PET-MAD relaxed them, and then, with every mass set to 25 u, melted the middle of the stack at 5000 K, held it at 3200 K for 4.5 ps, cooled it to 1400 K in 9 ps and then to 100 K, and relaxed it. r²SCAN at 500 eV (PAW, Γ point, dipole correction) then relaxed it for up to 12 steps, towards 0.12 eV/Å. Atoms tagged 0 stayed where the potentials put them, and those tagged 2 moved as one body. The undoped stacks' and crystalline oxides' values were calculated beforehand in the DFT code, with the same PAW files. A threshold shift is the vacuum step of a blank, which is the same stack with a layer of HfO₂, less this stack's.", "check_against_measurements": "This method missed its check: for six elements, differences between mean shifts were 0.32 V off, where 0.25 was allowed and predicting no change gives 0.44. That supports a large change's direction, and not its size. The other quantities are unchecked. No measured shift was compared for Pb. Measured with Sr alone, in other stacks: the most negative of five caps of unknown dose (Kirsch et al., Applied Physics Letters, 2008), whose shifts were 0.25 to 0.6 V in size (Sivasubramani et al., VLSI Symposium 2007).", "limits": "There is no silicon channel, gate metal or fixed charge, and the layer was put at the interface by hand. The potentials have no explicit long-range electrostatics. PET-MAD's energies favour large dipoles more than r²SCAN's do, so it probably exaggerates differences between layers. The slab's free faces can set its gap. The melt's height is fixed by an assumed volume for each oxide, which the added thickness mostly repeats.", "note": "This is one small glass. Its step scatters from glass to glass by 0.6 to 1.2 V, depending on the layer, so only the mean of many is a prediction. A state's shares are as the DFT code divides it among the atoms, and another division would give other shares.", "zero_of_the_shifts": "The blank only adds HfO₂ to HfO₂, which should shift nothing, yet its vacuum step lies 0.26 ± 0.05 V from that of the stack with no layer, for an unknown cause. So the zero of these shifts is unsure by about that much, and those from the blank were mostly more negative than the measured ones.", "threshold_shift_of_all_cells_V": {"mean": -1.064, "standard_error": 0.081, "cells": 126, "mean_from_the_stack_with_no_layer": -0.791}, "r2SCAN": {"vacuum_step_hafnia_less_silica_eV": -1.304, "slab_gap_eV": 3.672, "highest_filled_state_shares": {"Si": 0.01, "O": 0.76, "Hf": 0.03, "Pb": 0.19, "Sr": 0.01}, "lowest_empty_state_shares": {"Si": 0.01, "O": 0.42, "Hf": 0.06, "Pb": 0.49, "Sr": 0.02}, "threshold_shift_V": -0.176, "largest_force_left_eV_per_angstrom": 0.047, "dopants": {"Pb": {"effective_coordination_number": 3.0, "oxygen_bond_angstrom": 2.311, "share_of_its_oxygens_on_Si": 0.55, "share_of_its_oxygens_on_Hf": 0.55}, "Sr": {"effective_coordination_number": 5.14, "oxygen_bond_angstrom": 2.531, "share_of_its_oxygens_on_Si": 0.53, "share_of_its_oxygens_on_Hf": 0.53}}, "Si_O_Si_bridges": 43, "oxygens_on_one_Si": 10, "O_O_bonds": 0}, "structure_from_the_learned_potentials": {"cell_angstrom": [10.5, 10.5, 29.0], "elements": "Si O Si O O O O O O Si O O Si O O O Si O O O Si O O O Si O O O O O Si O Si Si Si Si Si Si O O O O O Si Si O O O Si O O Si O Si Si O O Si O Si O O O O Si O O O O O Si O O Hf O O O O O O O O Hf Hf O Hf O O Hf O O O O O O O O O Hf Hf Hf Hf Hf Hf Hf O Hf O O O O O Hf Hf Hf Hf O O O Hf O O O Hf O O O Hf O O O O O Hf Hf O O O O Hf O Hf O O O Pb Sr Sr Pb O Pb O O O Sr O O O Sr Pb", "tags": "0010100110000100011111110000010100001110001101101101011001100100011011102112212211121121212121122212121112211112112122112222112222121221121212211111111111111111", "positions_angstrom": [[4.132, 8.754, 5.73], [2.688, 8.373, 5.029], [9.736, 8.538, 12.265], [7.721, 10.191, 6.092], [5.525, 8.266, 10.891], [3.812, 10.216, 6.338], [1.936, 1.716, 5.849], [3.223, 2.127, 10.832], [4.164, 10.376, 10.027], [5.612, 3.394, 6.442], [0.353, 2.418, 7.939], [10.269, 0.332, 6.445], [8.254, 7.881, 8.266], [9.486, 2.883, 10.156], [8.756, 3.938, 7.701], [3.432, 5.638, 8.149], [9.342, 2.672, 8.532], [1.542, 0.389, 10.239], [9.759, 5.461, 10.505], [4.887, 3.972, 10.651], [4.051, 8.883, 10.577], [5.769, 5.978, 9.38], [1.261, 6.037, 12.386], [1.56, 6.192, 9.803], [0.407, 1.832, 6.4], [3.043, 1.366, 8.118], [9.001, 9.326, 8.249], [4.945, 4.82, 6.019], [0.233, 7.231, 5.35], [10.438, 7.943, 10.911], [9.237, 6.753, 5.788], [3.489, 7.946, 9.435], [8.638, 3.799, 6.074], [2.546, 6.866, 8.774], [3.883, 5.871, 6.594], [1.753, 7.31, 5.876], [0.51, 6.398, 11.019], [7.997, 5.956, 12.862], [3.742, 3.553, 13.012], [9.83, 2.774, 5.573], [2.514, 5.866, 5.698], [5.71, 3.415, 8.046], [1.838, 5.024, 16.343], [2.222, 9.05, 13.202], [7.04, 8.724, 5.872], [8.496, 4.429, 12.406], [2.516, 0.101, 13.536], [8.46, 1.379, 8.054], [5.887, 4.328, 9.437], [0.575, 8.944, 13.162], [4.424, 7.41, 6.618], [6.459, 7.022, 10.419], [5.634, 8.903, 5.068], [6.297, 6.201, 15.464], [8.784, 4.228, 10.791], [9.16, 6.843, 7.411], [8.917, 5.226, 5.361], [2.949, 0.933, 9.695], [7.849, 7.498, 9.769], [3.354, 1.25, 6.55], [6.888, 8.104, 7.394], [8.7, 9.725, 12.385], [7.098, 3.296, 5.777], [4.581, 2.198, 6.038], [8.854, 0.055, 7.204], [7.389, 4.147, 10.002], [5.63, 1.81, 12.139], [1.863, 7.658, 7.495], [6.758, 6.305, 11.854], [3.117, 8.606, 11.884], [4.458, 2.809, 11.771], [8.114, 7.74, 5.126], [9.153, 1.463, 23.917], [5.998, 1.316, 17.409], [8.269, 4.947, 20.24], [6.344, 1.46, 23.967], [9.154, 4.965, 23.915], [7.969, 6.747, 18.314], [1.414, 3.211, 22.156], [3.909, 8.461, 23.918], [5.26, 8.449, 19.826], [0.37, 6.365, 18.878], [1.48, 8.26, 18.646], [10.448, 10.21, 23.544], [5.392, 4.852, 20.126], [4.255, 3.117, 19.773], [3.904, 1.468, 23.913], [2.823, 4.943, 20.206], [7.781, 1.462, 22.444], [7.4, 1.6, 15.902], [3.945, 6.71, 21.958], [5.55, 3.269, 18.103], [9.16, 8.463, 23.918], [8.208, 3.394, 18.155], [5.444, 6.498, 18.236], [3.901, 4.965, 23.919], [6.343, 4.961, 23.969], [3.939, 3.218, 21.958], [6.747, 4.931, 18.567], [5.198, 6.712, 23.544], [6.481, 8.3, 18.045], [2.532, 4.963, 22.442], [9.218, 3.018, 19.807], [9.186, 6.894, 19.836], [4.197, 6.638, 19.844], [6.664, 3.212, 22.155], [10.451, 6.712, 23.54], [2.914, 3.157, 18.191], [0.911, 8.59, 16.739], [7.862, 9.973, 18.056], [7.936, 1.496, 20.343], [9.19, 3.21, 21.961], [1.775, 4.973, 18.316], [1.518, 1.631, 18.565], [7.781, 4.962, 22.444], [4.088, 10.114, 19.752], [9.193, 10.21, 21.96], [1.094, 4.962, 23.966], [6.727, 4.949, 16.47], [8.835, 10.219, 19.806], [1.094, 1.461, 23.971], [6.35, 8.463, 23.97], [6.667, 10.211, 22.152], [5.193, 3.212, 23.542], [5.2, 1.274, 19.52], [4.604, 1.472, 16.124], [6.669, 6.713, 22.158], [5.201, 10.21, 23.542], [1.417, 10.212, 22.156], [3.944, 10.208, 21.961], [7.894, 8.451, 20.354], [9.194, 6.713, 21.958], [9.105, 7.125, 12.893], [2.536, 8.463, 22.444], [2.53, 1.462, 22.445], [2.753, 1.52, 20.303], [4.876, 5.884, 14.812], [1.42, 6.714, 22.15], [10.282, 8.753, 19.582], [10.444, 3.21, 23.544], [2.472, 10.165, 18.466], [7.785, 8.462, 22.445], [1.1, 8.46, 23.967], [2.735, 8.388, 20.34], [0.946, 1.114, 16.73], [8.515, 3.509, 15.946], [3.729, 5.983, 12.676], [3.159, 10.06, 16.014], [0.901, 6.705, 15.058], [7.486, 5.872, 14.357], [1.289, 1.513, 12.132], [10.279, 1.138, 19.454], [0.459, 3.502, 18.92], [2.852, 6.789, 18.295], [7.038, 0.607, 13.428], [5.152, 9.876, 17.719], [2.695, 8.027, 14.369], [6.49, 7.703, 16.088], [3.947, 3.755, 15.665], [9.908, 10.172, 16.154]]}, "structure_after_r2SCAN": {"cell_angstrom": [10.5, 10.5, 29.0], "elements": "Si O Si O O O O O O Si O O Si O O O Si O O O Si O O O Si O O O O O Si O Si Si Si Si Si Si O O O O O Si Si O O O Si O O Si O Si Si O O Si O Si O O O O Si O O O O O Si O O Hf O O O O O O O O Hf Hf O Hf O O Hf O O O O O O O O O Hf Hf Hf Hf Hf Hf Hf O Hf O O O O O Hf Hf Hf Hf O O O Hf O O O Hf O O O Hf O O O O O Hf Hf O O O O Hf O Hf O O O Pb Sr Sr Pb O Pb O O O Sr O O O Sr Pb", "tags": "0010100110000100011111110000010100001110001101101101011001100100011011102112212211121121212121122212121112211112112122112222112222121221121212211111111111111111", "positions_angstrom": [[4.132, 8.754, 5.73], [2.688, 8.373, 5.029], [9.615, 8.494, 12.244], [7.721, 10.191, 6.092], [5.482, 8.224, 10.928], [3.812, 10.216, 6.338], [1.936, 1.716, 5.849], [3.197, 2.079, 10.746], [4.14, 10.331, 10.024], [5.612, 3.394, 6.442], [0.353, 2.418, 7.939], [10.269, 0.332, 6.445], [8.254, 7.881, 8.266], [9.495, 2.86, 10.146], [8.756, 3.938, 7.701], [3.432, 5.638, 8.149], [9.342, 2.672, 8.532], [1.514, 0.321, 10.199], [9.714, 5.448, 10.324], [4.849, 3.953, 10.656], [4.02, 8.819, 10.509], [5.758, 5.949, 9.378], [1.075, 5.891, 12.329], [1.605, 6.25, 9.866], [0.407, 1.832, 6.4], [3.043, 1.366, 8.118], [9.001, 9.326, 8.249], [4.945, 4.82, 6.019], [0.233, 7.231, 5.35], [10.329, 7.902, 10.893], [9.237, 6.753, 5.788], [3.594, 7.933, 9.28], [8.638, 3.799, 6.074], [2.546, 6.866, 8.774], [3.883, 5.871, 6.594], [1.753, 7.31, 5.876], [0.412, 6.366, 10.957], [7.968, 5.877, 12.831], [3.514, 3.395, 12.905], [9.83, 2.774, 5.573], [2.514, 5.866, 5.698], [5.71, 3.415, 8.046], [1.685, 4.501, 15.996], [2.136, 8.861, 13.044], [7.04, 8.724, 5.872], [8.568, 4.417, 12.335], [2.575, -0.128, 13.389], [8.46, 1.379, 8.054], [5.864, 4.303, 9.445], [0.477, 8.922, 13.106], [4.424, 7.41, 6.618], [6.435, 7.0, 10.417], [5.634, 8.903, 5.068], [6.134, 5.826, 15.286], [8.781, 4.208, 10.73], [9.16, 6.843, 7.411], [8.917, 5.226, 5.361], [2.915, 0.872, 9.663], [7.811, 7.51, 9.762], [3.354, 1.25, 6.55], [6.888, 8.104, 7.394], [8.549, 9.641, 12.395], [7.098, 3.296, 5.777], [4.581, 2.198, 6.038], [8.854, 0.055, 7.204], [7.36, 4.086, 10.002], [5.57, 1.804, 12.162], [1.863, 7.658, 7.495], [6.747, 6.25, 11.824], [2.953, 8.43, 11.677], [4.385, 2.743, 11.715], [8.114, 7.74, 5.126], [8.924, 0.902, 23.562], [5.971, 0.753, 17.191], [8.056, 4.395, 19.908], [6.115, 0.9, 23.612], [8.925, 4.404, 23.56], [7.784, 6.191, 17.974], [1.185, 2.651, 21.801], [3.68, 7.901, 23.563], [5.015, 7.905, 19.597], [0.158, 5.822, 18.484], [1.265, 7.725, 18.298], [10.219, 9.649, 23.189], [5.168, 4.302, 19.814], [4.057, 2.572, 19.445], [3.675, 0.907, 23.558], [2.592, 4.398, 19.859], [7.552, 0.902, 22.09], [7.407, 1.126, 15.705], [3.716, 6.15, 21.604], [5.413, 2.694, 17.81], [8.931, 7.903, 23.563], [8.045, 2.9, 17.822], [5.26, 5.984, 17.981], [3.672, 4.405, 23.564], [6.114, 4.4, 23.614], [3.71, 2.658, 21.604], [6.543, 4.396, 18.277], [4.969, 6.151, 23.189], [6.297, 7.805, 17.919], [2.304, 4.402, 22.088], [9.037, 2.474, 19.456], [9.0, 6.337, 19.475], [3.954, 6.096, 19.515], [6.435, 2.652, 21.8], [10.222, 6.151, 23.185], [2.755, 2.623, 17.826], [0.737, 8.144, 16.414], [7.536, 9.579, 17.792], [7.758, 0.956, 19.998], [8.961, 2.65, 21.606], [1.58, 4.432, 17.955], [1.339, 1.11, 18.188], [7.552, 4.402, 22.089], [3.869, 9.595, 19.43], [8.964, 9.65, 21.605], [0.866, 4.402, 23.611], [6.484, 4.46, 16.18], [8.653, 9.688, 19.455], [0.865, 0.9, 23.616], [6.121, 7.903, 23.615], [6.438, 9.65, 21.797], [4.965, 2.652, 23.187], [5.013, 0.751, 19.292], [4.73, 0.885, 15.726], [6.44, 6.153, 21.803], [4.972, 9.65, 23.188], [1.188, 9.652, 21.801], [3.715, 9.648, 21.606], [7.648, 7.9, 19.945], [8.965, 6.153, 21.603], [9.034, 7.082, 12.914], [2.308, 7.903, 22.089], [2.301, 0.902, 22.09], [2.527, 0.984, 19.948], [4.764, 5.517, 14.543], [1.191, 6.153, 21.795], [10.065, 8.188, 19.256], [10.215, 2.65, 23.189], [2.246, 9.639, 18.158], [7.557, 7.902, 22.09], [0.872, 7.9, 23.612], [2.494, 7.835, 19.995], [0.954, 0.665, 16.294], [8.366, 3.091, 15.63], [3.572, 5.819, 12.526], [3.114, 9.595, 15.807], [0.75, 6.258, 14.803], [7.448, 5.658, 14.301], [1.33, 1.416, 12.142], [10.042, 0.582, 18.945], [0.291, 2.957, 18.609], [2.646, 6.257, 17.939], [6.619, 0.23, 13.454], [4.932, 9.372, 17.533], [2.58, 7.743, 14.122], [6.256, 7.309, 15.941], [3.923, 3.28, 15.404], [9.88, 9.782, 15.663]]}, "run_times": ["melt and quench of 2 cells with the learned potential PET-MAD, 64 runs (160 atoms): 3,573 to 6,079 s each on 4 vCPUs (AMD EPYC, Intel Xeon).", "r²SCAN relaxation, 128 runs (160 atoms): 104 to 586 s each on 16 vCPUs (AMD EPYC, Intel Xeon).", "HSE06 single point, 4 runs (160 atoms): 405 to 635 s each on 16 vCPUs (AMD EPYC)."]}